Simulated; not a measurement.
{"formula": "TlTmCdCl6", "space_group": "P-31c", "property": "orbital make-up of the electronic states", "method": {"name": "r²SCAN+rVV10, with Löwdin's projections of the states", "program": "our DFT code", "known_error": "In our tests on 61 crystals, our DFT code and VASP agreed within 0.05 eV on a centre and 1 point on a share nine times in ten, but another choice of orbitals often changes a share by 10 to 60% of itself, and typically moves a centre by 0.1 eV, or by 0.3 for an early metal's d and 0.7 for a metal's p."}, "notes": ["Our DFT code projects the states on free atoms' orbitals, made orthogonal by Löwdin's method, and our own script averages over energy, so counts and shares are approximate.", "A shell's centre is the mean energy of the middle 80% of its filled states, over all its element's atoms, and its marks are the means around their 10% and 90% points. Its count includes its share of the bonds, so a formally empty shell has one too.", "In our tests against measurement (in arXiv:1505.05245 and arXiv:2007.11150), r²SCAN put the d states of Zn and Cd 1.6 to 3.2 eV too high.", "Energies are from the valence-band top, and states are counted down to −17 eV. A shell may have gaps between its marks, so its centre is a mean and needn't be a level. Weight in a distant band can pull a mark far out, and the centre too.", "The shares of the highest filled and the lowest empty state are means over any states that are degenerate with them. Those within 0.3 eV can differ, since a flatter band nearby can outweigh that state.", "The d shell of Tm is wide enough to take in part of the neighbours' states, so its weight in the filled states can be too high.", "These states are calculated without spin–orbit coupling, which would split Tl 6p.", "The remaining notes are on the crystal's structure and ground state.", "Tm is calculated as trivalent, with its 4f electrons held in the core, so their moment and levels are left out. Its PAW file is pslibrary's, regenerated with an added f projector that was set by agreement with VASP.", "Tm's empty 4f level may really lie below the conduction band, and narrow the gap.", "The gap in r²SCAN+rVV10 is usually too narrow, unless a real 4f level lies inside it.", "The ground state's values with spin–orbit coupling are our DFT code's without it, plus the changes that VASP finds in r²SCAN, since our DFT code can't add it with our PAW files that hold 4f electrons in the core."], "caution": "Some of these results are doubtful; see the notes after them.", "structure": {"cell": {"a": 6.812, "c": 13.372}, "sites": [["Tl", "2b", 0, 0, 0], ["Tm", "2c", "1/3", "2/3", 0.25], ["Cd", "2d", "2/3", "1/3", 0.25], ["Cl", "12i", 0.0036, 0.3781, 0.1375]], "relaxed_in": "r²SCAN+rVV10", "starting_structure": "a calculated one from the Alexandria database"}, "values": {"filled_shells": {"Tl 6s": {"electrons_per_atom": 2.0, "centre_eV": -2.61, "lower_mark_eV": -4.3, "upper_mark_eV": -0.2}, "Tl 6p": {"electrons_per_atom": 0.7, "centre_eV": null, "lower_mark_eV": null, "upper_mark_eV": -1.4}, "Tm 5d": {"electrons_per_atom": 1.7, "centre_eV": null, "lower_mark_eV": null, "upper_mark_eV": -1.5}, "Cd 4d": {"electrons_per_atom": 10.0, "centre_eV": -6.97, "lower_mark_eV": -7.1, "upper_mark_eV": -6.5}, "Cl 3p": {"electrons_per_atom": 5.5, "centre_eV": -1.92, "lower_mark_eV": -3.4, "upper_mark_eV": -0.9}}, "shares_within_0.3_eV_of_the_valence_band_top_percent": {"Cl 3p": 64, "Tl 6s": 31, "Tm 5d": 1, "Cd 4d": 1, "the rest": 2}, "shares_within_0.3_eV_of_the_conduction_band_bottom_percent": {"Tm 5d": 24, "Cl 3p": 10, "Tl 6p": 9, "the rest": 58}, "shares_of_the_highest_filled_state_percent": {"Cl 3p": 64, "Tl 6s": 34, "the rest": 2}, "shares_of_the_lowest_empty_state_percent": {"Tm 5d": 22, "Tl 6p": 15, "Cl 3p": 6, "the rest": 57}}, "ground_state": {"method": "r²SCAN+rVV10", "program": "our DFT code", "energy_above_hull_meV_per_atom": 21, "magnetic_order_without_4f_moments": "none"}, "notes_on_the_results": {"notes": ["Part of Tl 6p lies far down, among the s bands, which pull its lower mark down to −14.2 eV, and can pull its centre too, which comes out at −5.07 eV, so neither is given as a value.", "Part of Tm 5d lies far down, among the s bands, which pull its lower mark down to −14.2 eV, and can pull its centre too, which comes out at −4.33 eV, so neither is given as a value.", "The rest of the states lies in shells that aren't named, such as most elements' outer s, or in no orbital, as between the atoms. At the conduction-band bottom it is so large that the named shells are a poor description. Most metals' empty p shells aren't projected on, so their neighbours' counts and shares take in part of that weight."]}, "run_times": {"this_property": ["Our DFT code, r²SCAN+rVV10 single point with density of states (18 atoms, 75 k-points, 500-point k-mesh for the density of states): 38 s on 16 vCPUs (Intel Xeon)."]}}